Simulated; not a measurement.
{"formula": "InGa4Te7", "space_group": "Pmn2_1", "property": "Bader charges", "method": {"name": "r²SCAN+rVV10, with Bader's analysis of the density", "program": "our DFT code", "known_error": "In our tests on over 100 crystals, our DFT code's and VASP's mean charges of an element differed by 0.01 e in the median, and by about 0.3 e at most, in perchlorates, where our DFT code's match a calculation with all the electrons."}, "notes": ["A Bader charge is not an oxidation state: in a salt it's usually smaller, and in an alloy it also counts how the atoms share the space.", "Our own script averages the atoms' charges, and gives any maximum of the density on a bond between two like atoms of a non-metal or metalloid to those atoms.", "The values leave out spin–orbit coupling.", "The remaining notes are on the crystal's structure and ground state.", "The ground state's band edges weren't searched for again with spin–orbit coupling, so its gap with that may be too wide. The ground state's two gaps alone don't show whether spin–orbit coupling has inverted the bands.", "With spin–orbit coupling a gap in r²SCAN+rVV10 is usually too narrow, unless the bands are inverted, so it needn't be nearer the real one than the gap without.", "r²SCAN+rVV10 can choose the wrong magnetic order, or give one to a crystal that really has none."], "caution": "The crystal's structure or ground state is in some doubt; see the notes after the results.", "structure": {"cell": {"a": 16.838, "b": 6.963, "c": 6.814}, "sites": [["In", "2a", 0, 0.071, 0], ["Ga", "4b", 0.1232, 0.644, 0.1782], ["Ga", "4b", 0.2484, 0.8425, 0.6856], ["Te", "2a", 0, 0.8136, 0.3428], ["Te", "4b", 0.1116, 0.7123, 0.8038], ["Te", "4b", 0.1151, 0.29, 0.3005], ["Te", "4b", 0.2408, 0.2073, 0.797]], "relaxed_in": "r²SCAN+rVV10", "starting_structure": "a calculated one from the Alexandria database"}, "values": {"mean_charges_e": {"In": 0.64, "Ga": 0.67, "Te": -0.48}, "mean_basin_volumes_Å3": {"In": 33.4, "Ga": 17.7, "Te": 41.8}}, "ground_state": {"method": "r²SCAN+rVV10", "program": "our DFT code", "energy_above_hull_meV_per_atom": 77, "magnetic_order": "antiferromagnetic"}, "notes_on_the_results": {"notes": ["The remaining notes are on the crystal's structure and ground state.", "In r²SCAN+rVV10, a gap as narrow as this crystal's is often half the real one, or less."]}, "run_times": {"this_property": ["Our DFT code, r²SCAN+rVV10 single point with Bader charges (48 atoms, 32 k-points, spin-polarised): 17 min on 16 vCPUs (Intel Xeon)."]}}